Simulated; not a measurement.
{"material": "amorphous Ta₅₉Nb₄₁ oxide", "family": "optical oxide films and glasses", "design": {"base": "Ta", "second": "Nb", "second_percent": 41, "third": null, "third_percent": 0, "fourth": null, "fourth_percent": 0}, "nominal_atomic_percent": {"Nb": 11.71, "O": 71.43, "Ta": 16.86}, "method": "One cell of this glass, which learned potentials quenched from the melt and DFT then relaxed. One cell's values scatter about the glass's. Springs kept the hot anions from pairing. So fast a quench leaves more disorder than a real glass has, and the composition may really crystallise or unmix. VASP then calculated the cells in r²SCAN+rVV10 at one k-point, without spin. A learned potential proposes how the ions follow a strain or a field, and directions in which it slides are pinned. That can leave one cell's modulus a fifth too high. The moduli are Voigt's averages, an upper bound. Neighbours are counted within 1.32 times the cation's usual distance to its three nearest anions, and their means are over the cations. The mean bond length averages each kind of bond's median. The formation energy is from the elements' crystals and molecules, with no correction. The electrons' responses are plain r²SCAN's. The spectrum is of independent electrons on a finer mesh, with the empty bands raised by HSE06's shift. Tauc's line is fitted where α is 30,000 to 200,000 per cm, and no gap is given where it ends well below the cells' lowest transitions. The index is at 633 nm, from ε∞ in a finite field, with that spectrum's dispersion.", "check_against_measurements": {"summary": "Against measurements on dense films and bulk glasses of oxides and oxynitrides, this method's mean error, and its root-mean-square error in a change, were: density 1% low and 5% (45 cases); Young's modulus 18% low and 21% (29 cases); index 1% high and 3% (34 cases); dielectric constant κ 3% low and 37% (76 cases); Tauc gap 13% low and 23% (31 cases, and 1 with no value). Over amorphous materials of all sorts, they were 1% high and 2% for 50 bond lengths, and 1% high and 13% for 53 coordination numbers. No formation energy or thermal conductivity was compared.", "properties": {"density": {"bar": "met", "least_change_taken_as_resolved": "12%"}, "Young's modulus": {"bar": "missed, with an error in a change of 21% (23% among films), against a bar of 11% and 64% for predicting no change", "least_change_taken_as_resolved": "26%"}, "refractive index": {"bar": "missed, with an error in a change of 4.1% among films, against a bar of 3.5% and 19% for predicting no change", "least_change_taken_as_resolved": "7%"}, "dielectric constant κ": {"bar": "missed, with an error in a change of 37% (45% among films), against a bar of 15% and 90% for predicting no change", "least_change_taken_as_resolved": "57%"}, "Tauc gap": {"bar": "missed, with an error in a change of 23%, against a bar of 9% and 39% for predicting no change", "least_change_taken_as_resolved": "26%"}, "mean bond length": {"bar": "missed, with an error in a change of 2.7% among films, against a bar of 2% and 22% for predicting no change", "least_change_taken_as_resolved": "4%"}, "mean coordination number": {"bar": "missed, with an error in a change of 13% (15% among films), against a bar of 10% and 69% for predicting no change", "least_change_taken_as_resolved": "17%"}}}, "atoms_in_the_cell": {"Nb": 12, "O": 70, "Ta": 16}, "density_g_per_cm3": 5.87, "youngs_modulus_gpa": 73.944, "mean_coordination": 5.571, "mean_bond_length_angstrom": 1.954, "formation_energy_ev_per_atom": -2.93, "bulk_modulus_gpa": 52.384, "shear_modulus_gpa": 29.233, "failures": [], "structure_from_the_learned_potential": {"cubic_cell_side_angstrom": 11.367, "positions_angstrom": {"Nb": [[1.265, 4.547, 8.458], [3.284, 9.199, 8.423], [10.842, 7.322, 4.291], [1.249, 2.879, 5.491], [10.302, 0.888, 1.401], [2.255, 6.151, 5.492], [1.154, 5.432, 2.461], [3.728, 10.677, 0.268], [4.513, 9.816, 3.137], [5.765, 3.684, 1.339], [0.038, 9.819, 11.198], [4.906, 6.375, 3.934]], "O": [[8.321, 1.43, 9.602], [8.381, 0.212, 0.889], [0.77, 2.81, 9.692], [9.987, 0.401, 3.492], [5.321, 9.7, 4.921], [5.233, 7.921, 3.059], [5.459, 0.062, 0.079], [9.474, 3.714, 8.778], [1.687, 0.21, 8.832], [0.291, 10.679, 6.01], [6.503, 3.718, 9.25], [1.897, 5.933, 7.381], [10.728, 0.983, 8.174], [2.578, 4.164, 5.396], [10.604, 10.28, 1.436], [0.294, 7.92, 11.201], [9.062, 6.554, 3.727], [5.024, 4.546, 11.242], [10.37, 9.084, 4.247], [11.132, 2.734, 4.427], [10.83, 0.517, 10.897], [7.165, 8.342, 7.33], [4.632, 7.988, 7.9], [8.654, 5.072, 10.903], [5.893, 11.018, 2.949], [2.175, 6.185, 1.002], [10.796, 4.928, 1.702], [2.989, 6.188, 3.563], [7.79, 5.428, 7.228], [5.37, 4.92, 2.939], [4.108, 6.643, 5.751], [2.804, 3.313, 8.282], [8.684, 3.973, 4.92], [4.763, 0.968, 5.29], [10.637, 9.764, 9.439], [6.53, 6.403, 5.331], [0.312, 7.222, 2.636], [9.916, 2.657, 0.082], [2.816, 7.888, 9.889], [0.341, 5.658, 9.686], [3.966, 10.349, 9.687], [7.565, 4.371, 1.932], [4.396, 2.584, 1.936], [6.733, 6.453, 9.149], [4.89, 5.134, 7.824], [1.955, 3.71, 2.212], [3.483, 10.454, 6.954], [8.068, 10.243, 4.937], [2.624, 1.356, 0.027], [9.523, 10.141, 7.186], [1.164, 7.638, 5.335], [7.358, 10.426, 9.611], [2.827, 5.117, 9.886], [2.373, 1.615, 4.008], [1.433, 9.133, 7.986], [1.931, 1.384, 6.441], [0.672, 1.381, 1.834], [0.644, 5.378, 4.328], [9.367, 2.489, 2.36], [10.006, 6.516, 6.033], [0.38, 3.679, 7.02], [1.813, 10.196, 11.335], [4.324, 2.213, 9.646], [6.778, 2.392, 0.372], [6.699, 11.26, 6.899], [7.375, 1.52, 4.238], [3.435, 0.069, 2.054], [2.916, 10.208, 4.165], [4.167, 9.189, 1.216], [9.471, 1.149, 5.834]], "Ta": [[5.948, 6.7, 7.383], [9.919, 10.743, 5.11], [6.459, 11.269, 4.881], [4.469, 4.088, 9.375], [2.541, 1.874, 2.145], [10.083, 2.077, 9.525], [1.665, 6.699, 10.663], [7.71, 10.036, 7.824], [9.215, 4.129, 1.095], [7.202, 0.628, 10.966], [0.131, 10.578, 7.923], [2.37, 1.755, 9.573], [9.153, 2.213, 4.316], [7.886, 4.874, 9.124], [3.12, 0.193, 5.494], [8.461, 5.768, 5.341]]}}, "structure_relaxed_by_dft": {"cubic_cell_side_angstrom": 11.321, "positions_angstrom": {"Nb": [[1.25, 4.498, 8.439], [3.262, 9.178, 8.391], [10.787, 7.301, 4.251], [1.247, 2.881, 5.436], [10.241, 0.897, 1.398], [2.219, 6.15, 5.51], [1.206, 5.428, 2.491], [3.699, 10.616, 0.25], [4.484, 9.765, 3.119], [5.763, 3.676, 1.335], [0.012, 9.742, 11.176], [4.865, 6.348, 3.922]], "O": [[8.297, 1.403, 9.534], [8.341, 0.205, 0.869], [0.795, 2.769, 9.629], [9.922, 0.416, 3.475], [5.289, 9.636, 4.906], [5.205, 7.874, 3.025], [5.429, 0.072, 0.109], [9.469, 3.698, 8.74], [1.691, 0.15, 8.781], [0.324, 10.638, 5.966], [6.512, 3.685, 9.189], [1.911, 5.911, 7.384], [10.72, 0.956, 8.137], [2.58, 4.16, 5.333], [10.568, 10.247, 1.465], [0.31, 7.862, 11.171], [9.04, 6.513, 3.669], [5.022, 4.53, 11.188], [10.294, 9.058, 4.198], [11.078, 2.741, 4.37], [10.772, 0.509, 10.85], [7.145, 8.316, 7.307], [4.609, 7.97, 7.877], [8.623, 5.075, 10.875], [5.864, 10.985, 2.947], [2.21, 6.128, 0.994], [10.789, 4.911, 1.719], [2.931, 6.191, 3.547], [7.777, 5.445, 7.205], [5.32, 4.884, 2.946], [4.075, 6.643, 5.726], [2.822, 3.283, 8.243], [8.646, 3.973, 4.92], [4.713, 0.965, 5.307], [10.559, 9.707, 9.417], [6.494, 6.397, 5.31], [0.356, 7.216, 2.615], [9.901, 2.677, 0.075], [2.85, 7.897, 9.899], [0.352, 5.621, 9.661], [3.95, 10.379, 9.625], [7.525, 4.399, 1.946], [4.387, 2.561, 1.92], [6.692, 6.422, 9.136], [4.882, 5.108, 7.768], [1.973, 3.694, 2.242], [3.415, 10.374, 6.891], [8.019, 10.214, 4.987], [2.621, 1.374, 0.018], [9.519, 10.082, 7.141], [1.139, 7.642, 5.332], [7.32, 10.355, 9.58], [2.836, 5.095, 9.832], [2.34, 1.581, 3.985], [1.407, 9.019, 7.979], [1.927, 1.411, 6.438], [0.659, 1.403, 1.808], [0.608, 5.374, 4.354], [9.285, 2.488, 2.342], [9.947, 6.563, 6.002], [0.378, 3.682, 6.967], [1.781, 10.167, 11.293], [4.358, 2.162, 9.578], [6.784, 2.396, 0.363], [6.622, 11.225, 6.908], [7.323, 1.527, 4.245], [3.421, 0.053, 2.052], [2.876, 10.12, 4.126], [4.148, 9.129, 1.194], [9.448, 1.161, 5.84]], "Ta": [[5.934, 6.687, 7.363], [9.886, 10.705, 5.097], [6.395, 11.233, 4.884], [4.488, 4.054, 9.323], [2.544, 1.855, 2.103], [10.066, 2.048, 9.491], [1.706, 6.66, 10.62], [7.689, 10.011, 7.79], [9.194, 4.133, 1.12], [7.158, 0.623, 10.902], [0.126, 10.483, 7.894], [2.405, 1.705, 9.493], [9.106, 2.214, 4.318], [7.888, 4.866, 9.094], [3.052, 0.19, 5.443], [8.412, 5.776, 5.308]]}}, "run_times": ["melt and quench on the learned potential PET-MAD-S 1.6, 6 runs (98 atoms): 3,886 to 10,199 s each on 4 vCPUs (AMD EPYC, Intel Xeon).", "r²SCAN+rVV10 relaxation in VASP, 6 runs (98 atoms): 433 to 1,427 s each on 16 vCPUs (AMD EPYC, Intel Xeon).", "r²SCAN response to a field in VASP, 4 runs (98 atoms): 1,511 to 2,374 s each on 16 vCPUs (AMD EPYC, Intel Xeon).", "r²SCAN+rVV10 force constants in VASP, 4 runs (98 atoms): 533 to 854 s each on 16 vCPUs (AMD EPYC, Intel Xeon).", "r²SCAN+rVV10 elastic constants in VASP, 6 runs (98 atoms): 899 to 1,045 s each on 16 vCPUs (AMD EPYC, Intel Xeon).", "HSE06 levels in VASP, 4 runs (98 atoms): 208 to 426 s each on 16 vCPUs (AMD EPYC, Intel Xeon).", "r²SCAN optical spectrum in VASP, 4 runs (98 atoms): 503 to 952 s each on 16 vCPUs (AMD EPYC, Intel Xeon).", "r²SCAN response to a field in VASP (again, by damped steps, as the Born charges had missed their sum rule), 2 runs (98 atoms): 3,010 to 3,708 s each on 16 vCPUs (Intel Xeon)."]}